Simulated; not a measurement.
{"formula": "BaCa2MgSi2O8", "space_group": "P-3", "property": "point defect", "of": {"defect": "Li on Mg's site"}, "method": {"name": "r²SCAN supercell at one k-point, searched from several starting structures in PBEsol, corrected for its size, and set against HSE06's band edges", "program": "VASP 6.6.1, with our DFT code for the band edges and the permittivity, and pydefect 0.10.1 for the correction", "known_error": "Twenty-four acceptors' levels were 0.26 eV from measured ones on average, and mostly too deep; formation energies were 0.5 eV off for Schottky and Frenkel pairs, nearly all in halides, and a like calculation of neutral oxygen vacancies was 0.8 eV off."}, "notes": ["Charges from +3 to −1 were calculated, in a supercell of 112 atoms whose images lie 10.9 Å apart. There, at one mean-value k-point, away from Γ, VASP relaxed 14 defect structures with PBEsol, and then, with r²SCAN, the best at each charge that the defect held. A relaxation stops, often at its first step in the second functional, once it is predicted to gain under 4 meV more in the first or 8 meV in the second, and that gain is counted. One that runs out of steps may have up to 50 meV left. The size correction (after Kumagai and Oba) uses a static permittivity of 10.2 to 13.8 by axis.", "The remaining notes are on the crystal's structure and ground state.", "The gap in r²SCAN is typically 20 to 30% too narrow, by our tests."], "caution": "Some of these results are doubtful; see the notes after them.", "values": {"host_band_gap_eV": 6.93, "stable_charges": [-1], "further_charges_may_be_stable": true, "transition_levels": [], "formation_energy_with_fermi_level_at_valence_band_top_eV": {"-1": 2.83}, "formation_energy_with_fermi_level_in_mid_gap_eV": -0.64, "growth_for_these_energies": {"favours_the_defect": "most", "chemical_potentials_from_elements_at_0_K_eV": {"Li": -2.88, "Mg": -5.11}, "in_equilibrium_with": ["O₂ gas at 1000 K and 1 bar", "solid Ca₂SiO₄ from the Materials Project", "solid Ba₃CaSi₂O₈ from Alexandria", "solid BaCa₂Si₃O₉ from the Materials Project", "solid Li₂CaSiO₄ from the Materials Project"]}}, "structure": {"cell": {"a": 5.425, "c": 6.8}, "sites": [["Ba", "1a", 0, 0, 0], ["Ca", "2d", "1/3", "2/3", 0.3407], ["Mg", "1b", 0, 0, 0.5], ["Si", "2d", "1/3", "2/3", 0.7727], ["O", "2d", "1/3", "2/3", 0.0085], ["O", "6g", 0.1163, 0.3544, 0.6752]], "relaxed_in": "r²SCAN", "starting_structure": "a measured one from the Crystallography Open Database"}, "ground_state": {"method": "r²SCAN", "program": "our DFT code", "energy_above_hull_meV_per_atom": 0, "magnetic_order": "none"}, "notes_on_the_results": {"notes": ["Aligned by the mean electrostatic potential, HSE06's valence-band top lies 0.79 eV below r²SCAN's, and its conduction-band bottom 0.15 eV above r²SCAN's, whose gap is 5.99 eV with the supercell's settings. Unless it is said below, a deep level stays put while those edges move, so its depth changes by that edge's shift.", "It isn't known whether the defect can turn positive.", "At a charge of −1, it has 6 O at 2.09 to 2.12 Å, where Mg had 6 O at 2.07 Å. At a charge of 0 the defect has the localised hole. It is shared by two O, which close from 2.58 to 2.33 Å and hold 52% and 35% of its orbital.", "At a charge of +1 it or the atoms near it can rearrange, but the best such structure that was found misses being stable by 0.39 eV where it comes nearest: it has 6 O at 1.93 to 2.25 Å, where Mg had 6 O at 2.07 Å, and lies 0.3 Å off the site, and one O atom has moved 1.3 Å off its site, and two O have formed a bond of 1.50 Å.", "The following capture's numbers are only for information, and aren't settled, since the energy of one of its two charges isn't. At a charge of 0 the defect can capture an electron from the conduction-band bottom, which frees 5.90 eV. The atoms then move, by 2.6 amu^½ Å in mass-weighted distance, and give 1.38 eV to phonons, so the emission peaks at 4.52 eV. Of that relaxation, 0.37 eV is the correction for the cell's size, mostly for the ions' polarisation beyond it. The motion and its forces are only those within the cell. By the forces that set off that motion, the phonons' mean energy is 69 meV, and so the Huang–Rhys factor is 20. That makes the band 0.72 eV wide at half its height in the cold, and 0.78 eV at 300 K. The two states' parabolas cross 3.7 eV up, which is the classical barrier to capture without light. Any error in HSE06's gap passes into these energies.", "A hole traps itself beside it by 1.04 eV, and in the perfect crystal by 1.03 eV, so the defect hardly binds it, and the energy and levels at a charge of 0 aren't counted.", "These numbers aren't settled, and are only for information. With the Fermi level at the valence-band top, the formation energy came out at 2.18 eV at a charge of +1 and 1.79 eV at 0. A localised carrier's energy is from an orbital of the distorted cell without it, and moves with its band edge from r²SCAN to HSE06. Counted from the valence-band top, the runs put the level (0/−1) at 1.04 eV.", "O₂ is taken as no richer than at 1000 K and 1 bar, and all else is at 0 K. With the Fermi level less than 4.11 eV below the conduction-band bottom its energy is below zero, so it would form until it had pushed the Fermi level back.", "Only the nearest neighbours are listed, so longer bonds may be left out. HSE06 often makes so wide a gap too narrow, by a few tenths of an eV or, in the widest, by over 2 eV, so levels may lie further from one edge or both than is given, and one just inside the true gap may be missed. The edges' error also passes into the formation energies of charged states, and of those with a shallow or localised carrier.", "The remaining notes are on the crystal's structure and ground state.", "Learned potentials relaxed some other structures of this formula and put them higher, and DFT didn't calculate them, so one may still be lower."]}, "run_times": {"this_property": ["Our DFT code, r²SCAN single point (14 atoms, 72 k-points): 8 s on 4 vCPUs (AMD EPYC).", "Our DFT code, HSE06 single point with band energies (14 atoms, 36 k-points, bands at 1 k-point): 34 s on 16 vCPUs (AMD EPYC).", "Our DFT code, r²SCAN single point with band energies (14 atoms, 135 k-points, bands at 4 k-points): 8 s on 4 vCPUs (AMD EPYC).", "Our DFT code, r²SCAN DFPT Γ-point phonons, permittivity and Born charges with their ground state (14 atoms, 72 k-points, further k-points of its own for the field's response): 18 s on 16 vCPUs (AMD EPYC).", "pydefect, finite-size charge corrections, 19 runs: 2 to 4 s each on 4 vCPUs, summing to 48 s.", "Its runs, timed or not, include those on the perfect crystal, and any on an element, but not those behind its hull of competing phases."]}}